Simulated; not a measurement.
{"formula": "LiH", "space_group": "Fm-3m", "property": "the electronic and static permittivities, Born charges and optical vibrations at Γ", "method": {"name": "the dielectric response, starting from the crystal as relaxed in RPBE", "program": "our DFT code", "run_in": "RPBE", "as_run": ["Our DFT code calculated the response to a field and the vibrations at Γ by perturbation theory in RPBE, for the relaxed crystal. The k-mesh may be coarse for the vibrations. It wasn't refined further, since a small error in their forces would change the static permittivity by under 4%."], "by_quantity": ["birefringence: RPBE, of the electrons alone, at long wavelengths; in size", "refractive index: RPBE, of the electrons alone, at long wavelengths"], "in_general": "Perturbation theory gives the electronic permittivity and, except in most magnets, the Born charges. Where it can't take the ground state's functional, another stands in. Harmonic vibrations give the ions' part. Against measurements, r²SCAN's electronic permittivity was typically 5% off (HSE06's 2%), at worst 31% high or 66% low, and the top frequency 3%. Across 120 crystals, r²SCAN's static permittivity was typically 4% off below 20, and 21% above. Our DFT code gives the electrons' response and force constants. A repeat uses VASP. Our own scripts take slopes where runs give only forces or Berry phases, impose symmetry and sum rules, find the modes, and apply Gonze and Lee's formulas."}, "notes": ["Our DFT code calculated the response to a field and the vibrations at Γ by perturbation theory in RPBE, for the relaxed crystal. The k-mesh may be coarse for the vibrations. It wasn't refined further, since a small error in their forces would change the static permittivity by under 4%."], "structure": {"cell": {"a": 4.067}, "sites": [["Li", "4a", 0, 0, 0], ["H", "4b", 0.5, 0.5, 0.5]], "relaxed_in": "RPBE", "starting_structure": "a measured one, of the deuterated compound, from the Crystallography Open Database"}, "values": {"electronic_permittivity": 4.15, "static_permittivity": 15.5, "refractive_index": 2.037, "birefringence": 0, "lowest_optical_vibration_at_Γ_in_cm⁻¹": 551, "highest_vibration_at_Γ_without_the_longitudinal_shift_in_cm⁻¹": 551, "highest_vibration_at_Γ_with_the_longitudinal_shift_in_cm⁻¹": 1066}, "notes_on_the_results": {"notes": ["Electronic permittivity ε∞, with the ions held: 4.15. Well below the gap and above the vibrations, the mean gives a refractive index of 2.037.", "Born charges in e, as means over directions: Li +1.02, H −1.02.", "Static permittivity, with the ions free and the cell held: 15.5. The ions' part comes from the vibration at 551 cm⁻¹, whose kinetic energy is 87% H and 13% Li.", "Optical vibrations at Γ, without the longitudinal shift, in cm⁻¹: 551* (×3). Those marked * are infrared-active. With the field that a long polar wave brings, the highest frequency in any direction is 1066 cm⁻¹."]}, "run_times": {"this_calculation": ["Our DFT code, RPBE DFPT Γ-point phonons, permittivity and Born charges with their ground state (2 atoms, 8×8×8 k-mesh, 10×10×10 k-mesh for the field's response in a reduced basis): 2 s on 4 vCPUs (Intel Xeon)."]}}